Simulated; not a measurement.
{"formula": "Bi2Ge3S6", "space_group": "C2/m", "property": "refractive index and optical absorption", "method": {"name": "r²SCAN with spin–orbit coupling, by independent particles, with the shift that would give HSE06's gap without the coupling, and without excitons, local fields or phonons", "program": "dft"}, "notes": ["Optical spectrum by independent particles, in the DFT code with r²SCAN and spin–orbit coupling, on the structure that r²SCAN relaxed, without excitons, local fields or phonons. Each transition is smeared by 0.1 eV, which limits how well an onset is placed.", "The remaining notes are on the crystal's structure and ground state.", "The ground state's two gaps alone don't show whether spin–orbit coupling has inverted the bands.", "Without spin–orbit coupling, the gap in r²SCAN of a compound of Pb, Bi or Po can be far wider than the real one, as it is in PbTe and Bi₂Te₃.", "With spin–orbit coupling a gap in r²SCAN is usually too narrow, unless the bands are inverted, so it needn't be nearer the real one than the gap without."], "caution": "Some of these results are doubtful; see the notes after them.", "structure": {"cell": {"a": 13.635, "b": 3.889, "c": 20.091, "beta": 91.48}, "sites": [["Bi", "4i", 0.1112, 0, 0.3773], ["Bi", "4i", 0.3577, 0, 0.0502], ["Ge", "4i", 0.0734, 0, 0.1273], ["Ge", "4i", 0.2113, 0, 0.7411], ["Ge", "4i", 0.3851, 0, 0.4411], ["S", "2a", 0, 0, 0], ["S", "2c", 0, 0, 0.5], ["S", "4i", 0.1702, 0, 0.2505], ["S", "4i", 0.2244, 0, 0.6186], ["S", "4i", 0.2635, 0, 0.9087], ["S", "4i", 0.4813, 0, 0.343], ["S", "4i", 0.4697, 0, 0.1617]], "relaxed_in": "r²SCAN", "starting_structure": "a guess, made by putting other elements into another crystal's structure, and relaxing or resizing it with learned potentials"}, "values": {"refractive_index_at_589_nm": null, "onset_of_direct_absorption_at_1_per_μm_eV": null}, "ground_state": {"method": "r²SCAN", "program": "dft", "energy_above_hull_meV_per_atom": 99, "magnetic_order": "none"}, "notes_on_the_results": {"notes": ["Since the unshifted direct gap with the coupling is so narrow, none of the figures in these notes is given as a value.", "Every transition is moved up by 0.26 eV, which without the coupling would make the least direct gap 0.82 eV, as in HSE06. The coupling narrows r²SCAN's least direct gap by 0.43 eV, to 0.13 eV, which the shift makes 0.40 eV. It narrows r²SCAN's band gap by 0.43 eV, and the same change turns the 0.82 eV in HSE06 into 0.40 eV.", "Averaged over polarisations, absorption reaches 1 per μm (10⁴ cm⁻¹) at 0.71 eV, which is 0.32 eV above the band gap of 0.40 eV, and 10 per μm at 1.59 eV. At 589 nm (2.10 eV) it is 29 per μm. Direct absorption that is under 1 per μm, but can still matter in a thick piece, begins at the least direct gap of 0.40 eV.", "Some polarisation reaches 1 per μm at 0.40 eV, and at 0.76 eV all of them do, a spread of 0.36 eV. The first polarisation lies at 40° from c and the last at 10° from a, 62° apart. In between, the strongest absorption falls back to 0.68 per μm, at 0.56 eV.", "Up to 7 eV, the mean ε₂ has a peak of 19 at 3.4 eV.", "With the ions held, the mean permittivity is 15.68 in the static limit, for a long-wave index of 3.96 and a birefringence of 0.149. At 589 nm the mean refractive index is 4.26 (3.84 at 17° from c, 4.38 at 19° from a and 4.53 along b), with a birefringence of 0.691. That photon's energy lies above the direct gap, so the index there is the real part of a complex one, and can change fast with the wavelength. The mean index doesn't rise from 656 nm to 486, where it is 4.35 and 4.09, so it has no Abbe number.", "Sunlight (AM1.5G) offers 67.0 mA/cm² above the band gap of 0.40 eV, of which a film 500 nm thick on a mirror, with no reflection at its front, absorbs 60.4. With only the radiative loss of a perfect absorber with that gap, the film's efficiency would be 8.4%.", "Without the coupling, by the same functional and shift, absorption would reach 1 per μm at 1.07 eV, which is 0.25 eV above its band gap of 0.82 eV; the spread between polarisations would be 0.46 eV; at 589 nm the absorption would be 19 per μm and the index 4.53; the film's efficiency would be 22.1%.", "The shift exceeds the unshifted direct gap with the coupling, so the strength of the absorption near the edge is uncertain. With the coupling the unshifted direct gap is under 0.15 eV. In this sum one k-point at so narrow a gap stands for its whole cell of the mesh, or is missed, so the absorption near the edge and the permittivity can be out several times over."], "on_the_method": {"known_error": "Our tests don't cover a spectrum that fails its checks."}}, "run_times": {"this_property": ["r²SCAN single point (22 atoms, 24 k-points): 18 s on 4 vCPUs (AMD EPYC).", "r²SCAN single point (22 atoms, 80 k-points): 13 s on 16 vCPUs (AMD EPYC).", "HSE06 single point with band energies (22 atoms, 40 k-points, bands at 3 k-points): 51 s on 32 vCPUs (AMD EPYC).", "r²SCAN+SOC single point with band energies (22 atoms, 40 k-points, with a search for the band edges over many further k-points): 32 s on 16 vCPUs (AMD EPYC).", "r²SCAN+SOC ground state and band symmetries (22 atoms, 128 k-points): 5.7 min on 16 vCPUs (AMD EPYC).", "r²SCAN+SOC single point with independent-particle optics (22 atoms, 54 k-points, 432-point k-mesh for the optics, 196 empty bands): 42 min on 32 vCPUs (AMD EPYC).", "r²SCAN single point with independent-particle optics, 2 runs (22 atoms, 98 empty bands): 2.6 min (54 k-points, 432-point k-mesh for the optics) and 15 min (80 k-points) on 16 vCPUs (AMD EPYC).", "Together these used 29 vCPU-hours."]}}